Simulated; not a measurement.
{"material": "amorphous Sn₃₉Zn₃₁In₃₀ oxide", "family": "amorphous oxide semiconductors", "design": {"base": "Sn", "second": "Zn", "second_percent": 31, "third": "In", "third_percent": 30, "fourth": null, "fourth_percent": 0}, "nominal_atomic_percent": {"In": 11.81, "O": 60.63, "Sn": 15.35, "Zn": 12.2}, "method": "The learned potential PET-MAD-S 1.6 cooled 6 melts of about 101 atoms (starting temperature 3200 to 3800 K) at 71 to 230 K/ps, with its pressure corrected to DFT's, to 45% of their starting temperature, and then to 300 K in a few ps. r²SCAN+rVV10 then relaxed each glass's atoms and volume at 0 K. Springs kept the hot anions from pairing. So fast a quench leaves more disorder than a real glass has, and the composition may really crystallise or unmix. VASP then calculated the cells in r²SCAN+rVV10 at one k-point, without spin. A cell counts as relaxed if no force is over 0.15 eV/Å. A learned potential proposes how the ions follow a strain or a field, and directions in which it slides are pinned. That can leave one cell's modulus a fifth too high. The moduli are Voigt's averages, an upper bound. Neighbours are counted within 1.32 times the cation's usual distance to its three nearest anions, and their means are over the cations. The mean bond length averages each kind of bond's median. The formation energy is from the elements' crystals and molecules, whose runs had their own cutoff and k-meshes, with no correction. The electrons' responses are plain r²SCAN's. ε∞ is from our DFT code, by perturbation theory on a 3×3×3 mesh, with the cells as VASP had relaxed them. The ions' part of κ is VASP's, with Born charges from a finite field at one k-point. The spectrum is VASP's, of independent electrons on a 3×3×3 mesh, with the empty bands raised by HSE06's shift. Tauc's line is fitted where α is 30,000 to 200,000 per cm, and no gap is given where it ends well below the cells' lowest transitions. The index is at 633 nm, from our DFT code's ε∞, with that spectrum's dispersion.", "check_against_measurements": {"summary": "Against measurements on dense films and bulk glasses of oxides and oxynitrides, this method's mean error, and its root-mean-square error in a change, were: density 1% low and 5% (45 cases); Young's modulus 18% low and 21% (29 cases); index 1% high and 3% (34 cases); dielectric constant κ 3% low and 37% (76 cases); Tauc gap 13% low and 23% (31 cases, and 1 with no value). Over amorphous materials of all sorts, they were 1% high and 2% for 50 bond lengths, and 1% high and 13% for 53 coordination numbers. No formation energy or thermal conductivity was compared. Those cases had ε∞ from VASP's finite field at one k-point, so the index and κ with our DFT code's ε∞ haven't been compared with measurements.", "properties": {"density": {"bar": "met", "least_change_taken_as_resolved": "12%"}, "Young's modulus": {"bar": "missed, with an error in a change of 21% (23% among films), against a bar of 11% and 64% for predicting no change", "least_change_taken_as_resolved": "26%"}, "refractive index": {"bar": "missed, with an error in a change of 4.1% among films, against a bar of 3.5% and 19% for predicting no change", "least_change_taken_as_resolved": "7%"}, "dielectric constant κ": {"bar": "missed, with an error in a change of 37% (45% among films), against a bar of 15% and 90% for predicting no change", "least_change_taken_as_resolved": "57%"}, "mean bond length": {"bar": "missed, with an error in a change of 2.7% among films, against a bar of 2% and 22% for predicting no change", "least_change_taken_as_resolved": "4%"}, "mean coordination number": {"bar": "missed, with an error in a change of 13% (15% among films), against a bar of 10% and 69% for predicting no change", "least_change_taken_as_resolved": "17%"}}}, "density_g_per_cm3": {"mean": 6.564, "standard_error": 0.037, "cells": 6}, "youngs_modulus_gpa": {"mean": 118.761, "standard_error": 6.158, "cells": 6}, "refractive_index": {"mean": 2.173, "standard_error": 0.016, "cells": 4}, "static_dielectric_constant": {"mean": 15.848, "standard_error": 0.18, "cells": 4}, "mean_coordination": {"mean": 5.414, "standard_error": 0.058, "cells": 6}, "mean_bond_length_angstrom": {"mean": 2.081, "standard_error": 0.005, "cells": 6}, "formation_energy_ev_per_atom": {"mean": -1.729, "standard_error": 0.005, "cells": 6}, "reuss_lower_bound_on_youngs_modulus_gpa": 111.882, "neighbours": {"In": {"O": {"number": 5.722, "median_distance_angstrom": 2.16}}, "O": {"In": {"number": 1.12, "median_distance_angstrom": 2.16}, "Sn": {"number": 1.478, "median_distance_angstrom": 2.068}, "Zn": {"number": 0.918, "median_distance_angstrom": 2.007}}, "Sn": {"O": {"number": 5.849, "median_distance_angstrom": 2.068}}, "Zn": {"O": {"number": 4.568, "median_distance_angstrom": 2.007}}}, "notes_on_the_results": {"remarks": ["1 of the 6 melts showed Bragg peaks at first, and ended amorphous only when cooled again, faster.", "HSE06's highest filled and lowest empty levels at Γ, which may be a defect's, lie 2.10, 2.35, 2.16, 1.89 eV apart in the cells. It puts the six levels on each side of the gap 1.16 eV further apart, on average, than r²SCAN does.", "No Tauc gap is given, since the fitted line ends below the cells' lowest transitions.", "The cells' own indices are 2.177, 2.127, 2.185, 2.200, and those cells' mean density is 6.571 g/cm³."]}, "run_times": ["r²SCAN response to a field in our DFT code, 4 runs (99 to 104 atoms): 29 to 34 s each on one H100."]}